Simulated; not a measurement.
{"subject": "A step of wet etching: the Si–H bond of Si(NH₂)₃–H, attacked in water by water, with 3 further water molecules", "context": "The cluster is a free molecule that stands for one site of hydrogen-rich nitride or polysilazane, with no lattice to hold it. The etchant is met in rinses and every aqueous bath. Clusters and etchants are crossed systematically, so this needn't be a workable etch, and one step's rate isn't a film's etch rate.", "cluster_smiles": "N[Si:1](N)(N)[H:2]", "etchant_smiles": "[OH2:3]", "numbered_atoms": "1 is the centre, 2 leaves it, and 3 or an atom like it attacks. Protons on N, O, S and halogens are free to move, so the names are of the starting forms.", "total_charge": 0, "method": {"search": "A learned potential (OrbMol-v2), with a correction for the solvent that we fitted to DFT, searched at random for the complexes, intermediates and saddles, with protons passing directly or by way of the other molecules. It kept only paths on which the named etchant breaks the named bond, though a water may bind the centre too, and which leave the cluster's other bonds whole. So an attack by another of the molecules, on another bond or on a capping group may be faster. Most of that search ran on a quicker network that we taught to copy the potential, which then refined the lowest. All structures are closed shells, so no path by way of radicals, or of the solid's own electrons and holes, was searched.", "structures_and_vibrations": "B3LYP-D4 in PySCF, in a C-PCM continuum of water with SMD's radii (but at least 2 Å for metals), then converged the lowest candidates, followed each saddle downhill to both its ends by relaxations in short steps, and gave the vibrations, by differences of its forces. Its basis is def2-SVP on H to F, and def2-TZVP on heavier atoms without the main groups' f functions, with diffuse functions on N, chalcogens and halogens. Every structure, vibration and energy here is from DFT or beyond. ", "energies": "Final energies are single points by PySCF, in the def2-TZVPD basis with density fitting, in SMD's continuum of water at 25 °C, with SMD18's radii for Br and I and at least 2 Å for each metal. Elements past Kr have def2's scalar-relativistic core potentials, and there is no other relativity, no spin–orbit coupling and no counterpoise correction. The second continuum is C-PCM, with 1.2 times the van der Waals radii (1.32 Å for H, and at least 2.4 Å for metals) and no surface tensions. The values in a vacuum are on the same structures. There most ions with two or more negative charges don't bind their last electrons, which only the basis holds in. CCSD(T) is a composite estimate of its basis limit in a vacuum, with ωB97M-V's solvation energy added: Hartree–Fock in quadruple zeta, MP2's correlation extrapolated from triple and quadruple zeta (both by PySCF), and Psi4's DLPNO-CCSD(T) less its local MP2 in triple zeta, with its normal cut-offs, but for a tight one on pairs and looser ones on triples. The bases are jun-cc-pV(n+d)Z for H, B to F and Al to Cl, cc-pwCVnZ for the d block, and aug-cc-pwCVnZ less its highest diffuse shell for the heavier p block, with core potentials from Cu on. The d block's outer cores and the heavier p block's d shells are correlated, and other cores are frozen. On 14 small reactions of ours, the local approximation was 0.014 eV (0.6% of their mean size) from canonical CCSD(T) on average, and at most 0.04 eV (3%), and bound every complex a little too weakly.", "charges_and_bond_orders": "Charges, Wiberg's bond orders (both in intrinsic atomic orbitals) and frontier levels are ωB97M-V's in SMD. Atoms are numbered by their lines in that point's own structure, and angles are in degrees.", "free_energies": "A free energy adds to each method's energy the zero-point and thermal terms of a rigid rotor and harmonic oscillator, with Grimme's free-rotor entropy for soft modes, at 1 mol/L. Each state is the lowest arrangement that was found for it, with no symmetry number or entropy of conformers, so values are for one bond. Changes of conformer and of hydrogen bonds, the moves of protons away from an intermediate's centre or within the reactants' and products' complexes, and a metal's uptake of water are all taken to be fast.", "barriers_and_rates": "The barrier is the largest rise in free energy along the path, from the separate reactants, their complex, or any intermediate that is reached before that rise's top. B3LYP-D4, with estimated thermal terms, judges which minima off the path are so reached. But where such a minimum seemed deep enough to raise the barrier, and its way in lay within about 30 kJ/mol of that top, ωB97M-V at 25 °C settles it for all methods. Every method's barrier is along the path that is lowest by ωB97M-V, which needn't be its own lowest. Rates are Eyring's, with no tunnelling or recrossing. The continuum is that of pure water at 25 °C at every temperature, which is a rough stand-in for a hot or concentrated bath, and its own entropy is counted in the energy. Bringing molecules together costs a gas's entropy here, so a barrier from the separate reactants probably grows too fast with temperature, by roughly 15 kJ/mol in 100 K, and these rates give no reliable activation energy."}, "known_errors": "These calculations missed their check against measurements, in every method. On 31 measured rates of molecules in water, ωB97M-V's barriers are 13 kJ/mol (17%) off on average, which is over a hundredfold in rate. It orders 49 of 53 clearly different pairs of molecules' rates rightly, but its differences are about as far off as the measured ones are large. Against 19 etch rates of Si, Ge and their compounds, each taken as one site's barrier, it's 27 kJ/mol (30%) off, and orders only 16 of 21 clear pairs rightly, so it doesn't predict selectivities. Its 22 activation energies are 30 kJ/mol (51%) too low on average. No molecule tested an oxidation, fluoride's attack on Si, or any bond of Si or Ge but Si–O, and nothing tested HfO₂, ZrO₂, a low-k film or any III–V compound but AlN. For Si–Si and Si–H bonds, ωB97M-V's barriers are 4 kJ/mol (5%) off on average against five etch rates of silicon, in baths with no oxidant. In our own tests, three new searches in place of the one, with an earlier and less thorough way of following them up, moved 102 barriers by 4 kJ/mol (6%) on average, 13 of them by over 10, and by at most 26. Converging and vibrating the structures again in a triple-zeta basis on every atom moved 21 smaller cases' barriers by 1.2 kJ/mol (1.4%) on average, and by at most 4. The forces leave out the grid's response. Adding it, on a finer grid, moved 34 structures' free energies by 0.3 kJ/mol on average (0.4% of a typical barrier), and by at most 3.", "separate_reactants": {"about": "The zero of every level is the cluster alone at 1 mol/L, and the etchant together with its waters at 13.8 mol/L, which is pure water's 55.3 shared among such clusters, each in the continuum.", "cluster": {"centre": "Si2", "centre's_charge": 1.52, "centre's_neighbours": [{"atoms": "Si2–H7", "group": "H, which leaves", "length_ang": 1.49, "bond_order": 0.83, "charge": -0.24}, {"atoms": "Si2–N1", "group": "NH₂", "length_ang": 1.724, "bond_order": 0.82, "charge": -1.06, "hydrogen_bonds_accepted": 0, "angle_from_the_leaving_atom": 104}, {"atoms": "Si2–N3", "group": "NH₂", "length_ang": 1.716, "bond_order": 0.82, "charge": -1.06, "hydrogen_bonds_accepted": 0, "angle_from_the_leaving_atom": 119}, {"atoms": "Si2–N4", "group": "NH₂", "length_ang": 1.724, "bond_order": 0.82, "charge": -1.06, "hydrogen_bonds_accepted": 0, "angle_from_the_leaving_atom": 104}], "highest_filled_eV": -9.31, "lowest_empty_eV": 1.067}, "etchant_with_its_waters": {"molecules": "4 H₂O", "highest_filled_eV": -11.552}}, "mechanism": "associative: the centre takes a new group, and the bond breaks afterwards", "lowest_path_found": [{"point": "the reactants' complex", "molecules": "SiH₇N₃ + 4 H₂O", "free_energy_at_25_C_kJ_per_mol": {"ωB97M-V": 14.7, "PBE0-D3(BJ)": 5.5, "r²SCAN-D4": 7.2, "LC-ωPBE-D3(BJ)": 11.8, "CCSD(T)": 16.0, "ωB97M-V in C-PCM": 22.4}, "energy_without_thermal_terms_by_ωB97M-V_kJ_per_mol": -35.7, "centre": "Si2", "centre's_charge": 1.54, "centre's_neighbours": [{"atoms": "Si2–H5", "group": "H, which leaves", "length_ang": 1.487, "bond_order": 0.84, "charge": -0.22}, {"atoms": "Si2–N1", "group": "NH₂", "length_ang": 1.732, "bond_order": 0.79, "charge": -1.02, "hydrogen_bonds_accepted": 1, "angle_from_the_leaving_atom": 114}, {"atoms": "Si2–N3", "group": "NH₂", "length_ang": 1.733, "bond_order": 0.78, "charge": -1.03, "hydrogen_bonds_accepted": 1, "angle_from_the_leaving_atom": 114}, {"atoms": "Si2–N4", "group": "NH₂", "length_ang": 1.73, "bond_order": 0.81, "charge": -1.01, "hydrogen_bonds_accepted": 1, "angle_from_the_leaving_atom": 104}]}, {"point": "saddle 1", "what": "Between the two ends of its descents, Si2–O9 forms and H23 moves from O9 to O7.", "unstable_mode_per_cm": "98i", "that_mode_mostly_changes": ["Si2–O9"], "free_energy_at_25_C_kJ_per_mol": {"ωB97M-V": 71.5, "PBE0-D3(BJ)": 66.6, "r²SCAN-D4": 59.7, "LC-ωPBE-D3(BJ)": 68.2, "CCSD(T)": 81.0, "ωB97M-V in C-PCM": 75.9}, "energy_without_thermal_terms_by_ωB97M-V_kJ_per_mol": 26.5, "centre": "Si2", "centre's_charge": 1.49, "centre's_neighbours": [{"atoms": "Si2–H5", "group": "H, which leaves", "length_ang": 1.488, "bond_order": 0.86, "charge": -0.22}, {"atoms": "Si2–N1", "group": "NH₂", "length_ang": 1.696, "bond_order": 0.89, "charge": -1.04, "hydrogen_bonds_accepted": 0, "angle_from_the_leaving_atom": 102}, {"atoms": "Si2–N3", "group": "NH₃", "length_ang": 1.86, "bond_order": 0.54, "charge": -0.79, "hydrogen_bonds_accepted": 0, "angle_from_the_leaving_atom": 99}, {"atoms": "Si2–N4", "group": "NH₂", "length_ang": 1.702, "bond_order": 0.88, "charge": -1.04, "hydrogen_bonds_accepted": 0, "angle_from_the_leaving_atom": 102}, {"atoms": "Si2–O9", "group": "OH₂", "length_ang": 2.458, "bond_order": 0.14, "charge": -0.8, "hydrogen_bonds_accepted": 0, "angle_from_the_leaving_atom": 174}], "other_changing_bonds": [{"atoms": "O7–H23", "length_ang": 1.528, "bond_order": 0.21}, {"atoms": "O9–H23", "length_ang": 1.032, "bond_order": 0.65}]}, {"point": "intermediate 1", "what": "an adduct", "molecules": "SiH₉N₃O + 3 H₂O", "free_energy_at_25_C_kJ_per_mol": {"ωB97M-V": -11.2, "PBE0-D3(BJ)": -16.3, "r²SCAN-D4": -21.1, "LC-ωPBE-D3(BJ)": -14.3, "CCSD(T)": -9.8, "ωB97M-V in C-PCM": -2.8}, "energy_without_thermal_terms_by_ωB97M-V_kJ_per_mol": -76.5, "centre": "Si2", "centre's_charge": 1.52, "centre's_neighbours": [{"atoms": "Si2–H5", "group": "H, which leaves", "length_ang": 1.489, "bond_order": 0.82, "charge": -0.25}, {"atoms": "Si2–N1", "group": "NH₂", "length_ang": 1.75, "bond_order": 0.76, "charge": -1.01, "hydrogen_bonds_accepted": 1, "angle_from_the_leaving_atom": 120}, {"atoms": "Si2–N3", "group": "NH₂", "length_ang": 1.76, "bond_order": 0.74, "charge": -1.0, "hydrogen_bonds_accepted": 1, "angle_from_the_leaving_atom": 117}, {"atoms": "Si2–N4", "group": "NH₃", "length_ang": 2.105, "bond_order": 0.36, "charge": -0.77, "hydrogen_bonds_accepted": 0, "angle_from_the_leaving_atom": 84}, {"atoms": "Si2–O8", "group": "OH", "length_ang": 1.751, "bond_order": 0.58, "charge": -0.91, "hydrogen_bonds_accepted": 1, "angle_from_the_leaving_atom": 97}]}, {"point": "saddle 2", "what": "Between the two ends of its descents, Si2–O9 forms, H15 moves from O6 to N4 and H16 moves from O9 to O6.", "unstable_mode_per_cm": "115i", "that_mode_mostly_changes": ["Si2–O9"], "free_energy_at_25_C_kJ_per_mol": {"ωB97M-V": 59.4, "PBE0-D3(BJ)": 57.4, "r²SCAN-D4": 47.1, "LC-ωPBE-D3(BJ)": 55.3, "CCSD(T)": 67.6, "ωB97M-V in C-PCM": 67.8}, "energy_without_thermal_terms_by_ωB97M-V_kJ_per_mol": -7.2, "centre": "Si2", "centre's_charge": 1.51, "centre's_neighbours": [{"atoms": "Si2–H5", "group": "H, which leaves", "length_ang": 1.494, "bond_order": 0.8, "charge": -0.26}, {"atoms": "Si2–N1", "group": "NH₃", "length_ang": 1.985, "bond_order": 0.45, "charge": -0.76, "hydrogen_bonds_accepted": 0, "angle_from_the_leaving_atom": 87}, {"atoms": "Si2–N3", "group": "NH₂", "length_ang": 1.758, "bond_order": 0.74, "charge": -1.07, "hydrogen_bonds_accepted": 0, "angle_from_the_leaving_atom": 105}, {"atoms": "Si2–N4", "group": "NH₃", "length_ang": 1.938, "bond_order": 0.47, "charge": -0.77, "hydrogen_bonds_accepted": 0, "angle_from_the_leaving_atom": 156}, {"atoms": "Si2–O8", "group": "OH", "length_ang": 1.733, "bond_order": 0.62, "charge": -0.9, "hydrogen_bonds_accepted": 1, "angle_from_the_leaving_atom": 95}, {"atoms": "Si2–O9", "group": "OH₂", "length_ang": 2.329, "bond_order": 0.21, "charge": -0.79, "hydrogen_bonds_accepted": 0, "angle_from_the_leaving_atom": 76}], "other_changing_bonds": [{"atoms": "O6–H16", "length_ang": 1.466, "bond_order": 0.24}, {"atoms": "O9–H16", "length_ang": 1.05, "bond_order": 0.62}]}, {"point": "intermediate 2", "what": "an adduct", "molecules": "SiH₁₁N₃O₂ + 2 H₂O", "free_energy_at_25_C_kJ_per_mol": {"ωB97M-V": -18.9, "PBE0-D3(BJ)": -19.3, "r²SCAN-D4": -29.1, "LC-ωPBE-D3(BJ)": -23.2, "CCSD(T)": -14.8, "ωB97M-V in C-PCM": -8.5}, "energy_without_thermal_terms_by_ωB97M-V_kJ_per_mol": -89.3, "centre": "Si2", "centre's_charge": 1.52, "centre's_neighbours": [{"atoms": "Si2–H5", "group": "H, which leaves", "length_ang": 1.525, "bond_order": 0.76, "charge": -0.3}, {"atoms": "Si2–N1", "group": "NH₃", "length_ang": 2.016, "bond_order": 0.4, "charge": -0.75, "hydrogen_bonds_accepted": 0, "angle_from_the_leaving_atom": 88}, {"atoms": "Si2–N3", "group": "NH₂", "length_ang": 1.82, "bond_order": 0.62, "charge": -0.98, "hydrogen_bonds_accepted": 1, "angle_from_the_leaving_atom": 179}, {"atoms": "Si2–N4", "group": "NH₃", "length_ang": 2.03, "bond_order": 0.4, "charge": -0.76, "hydrogen_bonds_accepted": 0, "angle_from_the_leaving_atom": 88}, {"atoms": "Si2–O8", "group": "OH", "length_ang": 1.769, "bond_order": 0.57, "charge": -0.97, "hydrogen_bonds_accepted": 0, "angle_from_the_leaving_atom": 92}, {"atoms": "Si2–O9", "group": "OH", "length_ang": 1.786, "bond_order": 0.55, "charge": -0.92, "hydrogen_bonds_accepted": 1, "angle_from_the_leaving_atom": 90}]}, {"point": "saddle 3", "what": "Between the two ends of its descents, Si2–H5 breaks.", "unstable_mode_per_cm": "415i", "that_mode_mostly_changes": ["Si2–H5"], "free_energy_at_25_C_kJ_per_mol": {"ωB97M-V": 50.7, "PBE0-D3(BJ)": 46.9, "r²SCAN-D4": 37.0, "LC-ωPBE-D3(BJ)": 49.0, "CCSD(T)": 64.4, "ωB97M-V in C-PCM": 58.9}, "energy_without_thermal_terms_by_ωB97M-V_kJ_per_mol": -6.8, "centre": "Si2", "centre's_charge": 1.72, "centre's_neighbours": [{"atoms": "Si2–H5", "group": "H, which leaves", "length_ang": 2.398, "bond_order": 0.2, "charge": -0.57}, {"atoms": "Si2–N1", "group": "NH₃", "length_ang": 1.973, "bond_order": 0.43, "charge": -0.76, "hydrogen_bonds_accepted": 0, "angle_from_the_leaving_atom": 83}, {"atoms": "Si2–N3", "group": "NH₂", "length_ang": 1.773, "bond_order": 0.73, "charge": -0.99, "hydrogen_bonds_accepted": 1, "angle_from_the_leaving_atom": 83}, {"atoms": "Si2–N4", "group": "NH₃", "length_ang": 1.964, "bond_order": 0.44, "charge": -0.77, "hydrogen_bonds_accepted": 0, "angle_from_the_leaving_atom": 89}, {"atoms": "Si2–O8", "group": "OH", "length_ang": 1.681, "bond_order": 0.67, "charge": -0.95, "hydrogen_bonds_accepted": 0, "angle_from_the_leaving_atom": 170}, {"atoms": "Si2–O9", "group": "OH", "length_ang": 1.694, "bond_order": 0.67, "charge": -0.94, "hydrogen_bonds_accepted": 0, "angle_from_the_leaving_atom": 72}]}, {"point": "intermediate 3", "what": "an intermediate with the bond broken and a new group on the centre", "molecules": "SiH₁₀N₃O₂⁺ + H⁻ + 2 H₂O", "free_energy_at_25_C_kJ_per_mol": {"ωB97M-V": -6.4, "PBE0-D3(BJ)": -12.3, "r²SCAN-D4": -25.8, "LC-ωPBE-D3(BJ)": -9.0, "CCSD(T)": 4.8, "ωB97M-V in C-PCM": -0.7}, "energy_without_thermal_terms_by_ωB97M-V_kJ_per_mol": -64.5, "centre": "Si2", "centre's_charge": 1.79, "centre's_neighbours": [{"atoms": "Si2–H5", "group": "H, which leaves", "length_ang": 4.021, "bond_order": 0, "charge": -0.58}, {"atoms": "Si2–N1", "group": "NH₃", "length_ang": 1.972, "bond_order": 0.45, "charge": -0.77, "hydrogen_bonds_accepted": 0, "angle_from_the_leaving_atom": 40}, {"atoms": "Si2–N3", "group": "NH₂", "length_ang": 1.715, "bond_order": 0.82, "charge": -1.05, "hydrogen_bonds_accepted": 0, "angle_from_the_leaving_atom": 129}, {"atoms": "Si2–N4", "group": "NH₃", "length_ang": 1.971, "bond_order": 0.43, "charge": -0.76, "hydrogen_bonds_accepted": 0, "angle_from_the_leaving_atom": 142}, {"atoms": "Si2–O8", "group": "OH", "length_ang": 1.661, "bond_order": 0.72, "charge": -0.95, "hydrogen_bonds_accepted": 0, "angle_from_the_leaving_atom": 73}, {"atoms": "Si2–O9", "group": "OH", "length_ang": 1.661, "bond_order": 0.72, "charge": -0.95, "hydrogen_bonds_accepted": 0, "angle_from_the_leaving_atom": 73}]}, {"point": "saddle 4", "what": "Between the two ends of its descents, H17 moves from O6 to H5.", "unstable_mode_per_cm": "1284i", "that_mode_mostly_changes": ["H5–H17", "O6–H17"], "free_energy_at_25_C_kJ_per_mol": {"ωB97M-V": -1.4, "PBE0-D3(BJ)": -6.3, "r²SCAN-D4": -25.2, "LC-ωPBE-D3(BJ)": -3.2, "CCSD(T)": 9.2, "ωB97M-V in C-PCM": 9.3}, "energy_without_thermal_terms_by_ωB97M-V_kJ_per_mol": -48.5, "centre": "Si2", "centre's_charge": 1.77, "centre's_neighbours": [{"atoms": "Si2–H5", "group": "H₂, which leaves", "length_ang": 3.43, "bond_order": 0, "charge": -0.46}, {"atoms": "Si2–N1", "group": "NH₃", "length_ang": 2.011, "bond_order": 0.41, "charge": -0.76, "hydrogen_bonds_accepted": 0, "angle_from_the_leaving_atom": 61}, {"atoms": "Si2–N3", "group": "NH₂", "length_ang": 1.725, "bond_order": 0.8, "charge": -1.06, "hydrogen_bonds_accepted": 0, "angle_from_the_leaving_atom": 128}, {"atoms": "Si2–N4", "group": "NH₃", "length_ang": 1.982, "bond_order": 0.41, "charge": -0.76, "hydrogen_bonds_accepted": 0, "angle_from_the_leaving_atom": 122}, {"atoms": "Si2–O6", "group": "OH", "length_ang": 1.628, "bond_order": 0.83, "charge": -1.05, "hydrogen_bonds_accepted": 1, "angle_from_the_leaving_atom": 33}, {"atoms": "Si2–O8", "group": "OH", "length_ang": 1.672, "bond_order": 0.7, "charge": -0.96, "hydrogen_bonds_accepted": 0, "angle_from_the_leaving_atom": 104}], "other_changing_bonds": [{"atoms": "H5–H17", "length_ang": 1.052, "bond_order": 0.48}, {"atoms": "O6–H17", "length_ang": 1.2, "bond_order": 0.42}]}, {"point": "the products' complex", "molecules": "SiH₉N₃O₂ + H₂ + 2 H₂O", "free_energy_at_25_C_kJ_per_mol": {"ωB97M-V": -102.5, "PBE0-D3(BJ)": -96.1, "r²SCAN-D4": -115.3, "LC-ωPBE-D3(BJ)": -105.5, "CCSD(T)": -101.2, "ωB97M-V in C-PCM": -88.1}, "energy_without_thermal_terms_by_ωB97M-V_kJ_per_mol": -130.1, "centre": "Si2", "centre's_charge": 1.76, "centre's_neighbours": [{"atoms": "Si2–H5", "group": "H₂, which leaves", "length_ang": 4.121, "bond_order": 0, "charge": 0.0}, {"atoms": "Si2–N1", "group": "NH₃", "length_ang": 1.995, "bond_order": 0.4, "charge": -0.76, "hydrogen_bonds_accepted": 0}, {"atoms": "Si2–N3", "group": "NH₂", "length_ang": 1.73, "bond_order": 0.79, "charge": -1.06, "hydrogen_bonds_accepted": 0}, {"atoms": "Si2–N4", "group": "NH₃", "length_ang": 2.024, "bond_order": 0.4, "charge": -0.76, "hydrogen_bonds_accepted": 0}, {"atoms": "Si2–O8", "group": "O", "length_ang": 1.605, "bond_order": 0.91, "charge": -1.1, "hydrogen_bonds_accepted": 2}, {"atoms": "Si2–O9", "group": "OH", "length_ang": 1.691, "bond_order": 0.67, "charge": -0.93, "hydrogen_bonds_accepted": 0}], "imaginary_modes_counted_as_real_per_cm": ["45i"]}], "another_path": {"mechanism": "associative: the centre takes a new group, and the bond breaks afterwards", "points": ["the reactants' complex", "saddle 1", "intermediate 1", "saddle 2", "intermediate 2", {"point": "saddle 5", "what": "Between the two ends of its descents, Si2–H5 breaks, H16 moves from O6 to H5 and H21 moves from O8 to O6.", "unstable_mode_per_cm": "640i", "that_mode_mostly_changes": ["O6–H16", "Si2–H5", "H5–H16"], "free_energy_at_25_C_kJ_per_mol": {"ωB97M-V": 68.6, "PBE0-D3(BJ)": 61.2, "r²SCAN-D4": 43.6, "LC-ωPBE-D3(BJ)": 63.9, "CCSD(T)": 81.1, "ωB97M-V in C-PCM": 74.5}, "energy_without_thermal_terms_by_ωB97M-V_kJ_per_mol": 11.3, "centre": "Si2", "centre's_charge": 1.72, "centre's_neighbours": [{"atoms": "Si2–H5", "group": "H₂, which leaves", "length_ang": 2.004, "bond_order": 0.21, "charge": -0.25}, {"atoms": "Si2–N1", "group": "NH₃", "length_ang": 1.969, "bond_order": 0.44, "charge": -0.76, "hydrogen_bonds_accepted": 0, "angle_from_the_leaving_atom": 83}, {"atoms": "Si2–N3", "group": "NH₂", "length_ang": 1.741, "bond_order": 0.75, "charge": -1.06, "hydrogen_bonds_accepted": 0, "angle_from_the_leaving_atom": 175}, {"atoms": "Si2–N4", "group": "NH₃", "length_ang": 1.989, "bond_order": 0.42, "charge": -0.76, "hydrogen_bonds_accepted": 0, "angle_from_the_leaving_atom": 80}, {"atoms": "Si2–O8", "group": "OH", "length_ang": 1.703, "bond_order": 0.67, "charge": -0.97, "hydrogen_bonds_accepted": 0, "angle_from_the_leaving_atom": 86}, {"atoms": "Si2–O9", "group": "OH", "length_ang": 1.721, "bond_order": 0.63, "charge": -0.94, "hydrogen_bonds_accepted": 0, "angle_from_the_leaving_atom": 79}], "other_changing_bonds": [{"atoms": "H5–H16", "length_ang": 0.931, "bond_order": 0.55}, {"atoms": "O6–H16", "length_ang": 1.359, "bond_order": 0.31}]}, "the products' complex"]}, "other_minima": [{"point": "intermediate 4", "what": "an adduct", "molecules": "SiH₉N₃O + 3 H₂O", "free_energy_at_25_C_kJ_per_mol": {"ωB97M-V": -29.6, "PBE0-D3(BJ)": -34.0, "r²SCAN-D4": -42.4, "LC-ωPBE-D3(BJ)": -37.1, "CCSD(T)": -29.0, "ωB97M-V in C-PCM": -16.1}, "energy_without_thermal_terms_by_ωB97M-V_kJ_per_mol": -78.2, "centre": "Si2", "centre's_charge": 1.51, "centre's_neighbours": [{"atoms": "Si2–H5", "group": "H, which leaves", "length_ang": 1.489, "bond_order": 0.8, "charge": -0.26}, {"atoms": "Si2–N1", "group": "NH₃", "length_ang": 2.025, "bond_order": 0.4, "charge": -0.76, "hydrogen_bonds_accepted": 0, "angle_from_the_leaving_atom": 88}, {"atoms": "Si2–N3", "group": "NH₂", "length_ang": 1.724, "bond_order": 0.81, "charge": -1.05, "hydrogen_bonds_accepted": 0, "angle_from_the_leaving_atom": 118}, {"atoms": "Si2–N4", "group": "NH₃", "length_ang": 2.021, "bond_order": 0.4, "charge": -0.76, "hydrogen_bonds_accepted": 0, "angle_from_the_leaving_atom": 87}, {"atoms": "Si2–O9", "group": "O", "length_ang": 1.615, "bond_order": 0.86, "charge": -1.04, "hydrogen_bonds_accepted": 3, "angle_from_the_leaving_atom": 118}], "imaginary_modes_counted_as_real_per_cm": ["45i"]}], "net_reaction": {"about": "That bond's reaction with the neutral reagent, between separate molecules in the continuum with no explicit water, each at 1 mol/L but for water, which is pure. Against eight measured equilibria, ωB97M-V's net reactions are 28 kJ/mol (109%) too favourable for the four in which HF replaces a borate's OH, and 6 (47%) off on average for the rest.", "smiles": "N[SiH](N)N + O >> N[Si](N)(N)O + [H][H]", "free_energy_at_25_C_kJ_per_mol": {"ωB97M-V": -89.1, "PBE0-D3(BJ)": -81.5, "r²SCAN-D4": -94.3, "LC-ωPBE-D3(BJ)": -85.8, "CCSD(T)": -87.6, "ωB97M-V in C-PCM": -95.7}, "energy_without_thermal_terms_by_ωB97M-V_kJ_per_mol": -78.2}, "other_saddles_or_held_points": {"about": "These are the structures' own B3LYP-D4 energies, with no thermal terms, above the reactants' complex. None is on the paths above.", "list": [{"between": ["intermediate 2", "an adduct"], "is_a_saddle": true, "energy_kJ_per_mol": -15.2, "changing_bonds_ang": ["N–H 1.29", "O–H 1.23"]}, {"between": ["intermediate 4", "intermediate 1"], "is_a_saddle": true, "energy_kJ_per_mol": 8.3, "changing_bonds_ang": ["N–H 1.26", "O–H 1.25", "O–H 1.70"]}, {"between": ["the products' complex", "an intermediate with the bond broken and a new group on the centre"], "is_a_saddle": true, "energy_kJ_per_mol": 39.3, "changing_bonds_ang": ["H–H 1.11", "O–H 1.15"]}, {"between": ["intermediate 4", "an adduct"], "is_a_saddle": true, "energy_kJ_per_mol": 60.7, "changing_bonds_ang": ["Si–O 2.64"]}, {"between": ["an intermediate with the bond broken and a new group on the centre", "an adduct"], "is_a_saddle": true, "energy_kJ_per_mol": 86.4, "changing_bonds_ang": ["Si–H 2.45"]}, {"between": ["the products' complex", "an adduct"], "is_a_saddle": true, "energy_kJ_per_mol": 87.1, "changing_bonds_ang": ["Si–H 2.46", "O–H 1.03", "O–H 1.52"]}]}, "starts_in_the_search": 9023, "series": ["Si–H, with H or NH₂ on the centre, in which what changes is the number of NH₂ groups on the centre", "Si(NH₂)₃–H with each etchant"], "structures_ang": {"the separate cluster": ["N -0.957 -1.226 -0.567", "Si -0.225 0.054 0.326", "N 1.345 -0.525 0.710", "N 0.040 1.616 -0.352", "H -1.967 -1.214 -0.706", "H -0.493 -1.598 -1.395", "H -1.186 0.306 1.435", "H 2.038 0.096 1.121", "H 1.480 -1.484 1.021", "H -0.754 2.248 -0.451", "H 0.678 1.726 -1.140"], "the reactants' complex": ["N -1.294 1.097 0.368", "Si -1.177 -0.362 1.293", "N -0.289 0.096 2.709", "N -0.338 -1.539 0.344", "H -2.488 -0.999 1.586", "O 1.405 0.111 -2.970", "O 2.374 0.687 1.696", "O -0.928 -1.209 -2.393", "O 1.298 1.723 -0.681", "H -1.544 1.945 0.880", "H -1.869 1.051 -0.475", "H -0.154 -0.628 3.417", "H -0.574 0.957 3.181", "H 0.673 -1.423 0.248", "H -0.538 -2.518 0.557", "H 1.278 0.631 -3.778", "H 0.556 -0.384 -2.846", "H 1.503 0.476 2.110", "H 2.118 1.044 0.816", "H -0.774 -1.380 -1.424", "H -1.004 -2.087 -2.796", "H 1.381 1.176 -1.495", "H 0.385 1.531 -0.347"], "saddle 1": ["N 1.628 -0.243 -0.190", "Si 1.054 1.334 -0.435", "N -0.209 1.795 0.850", "N 0.659 2.110 -1.896", "H 2.200 2.151 0.048", "O 0.331 -3.238 -0.476", "O -1.510 -1.743 0.623", "O -0.811 -0.294 2.629", "O -0.976 0.101 -1.068", "H 1.142 -1.117 -0.379", "H 2.598 -0.379 0.083", "H -1.121 2.002 0.428", "H 0.076 2.633 1.371", "H 1.334 2.740 -2.322", "H -0.067 1.814 -2.541", "H -0.427 -2.710 -0.061", "H 0.114 -3.288 -1.418", "H -2.421 -2.068 0.625", "H -1.112 -0.926 1.878", "H -0.373 1.032 1.558", "H -0.030 -0.711 3.021", "H -0.837 -0.348 -1.915", "H -1.242 -0.648 -0.410"], "intermediate 1": ["N -1.011 1.310 -0.248", "Si -1.018 -0.356 -0.782", "N 0.123 -1.515 -0.107", "N -2.168 -0.752 0.937", "H -2.193 -0.900 -1.516", "O 2.362 1.273 -1.588", "O 1.441 1.955 1.032", "O -0.052 0.047 -2.186", "O 1.816 -0.652 1.952", "H 0.551 1.752 0.637", "H -1.732 1.639 0.391", "H -0.250 -2.305 0.418", "H 0.814 -1.867 -0.769", "H -1.697 -0.515 1.816", "H -3.051 -0.233 0.923", "H 1.522 0.825 -1.849", "H 2.178 1.572 -0.671", "H 1.224 -0.950 1.202", "H -0.887 1.998 -0.989", "H -2.421 -1.743 0.996", "H 0.080 -0.689 -2.800", "H 1.680 1.107 1.468", "H 2.692 -1.002 1.732"], "saddle 2": ["N 0.120 -1.899 1.279", "Si 0.346 0.060 1.044", "N 1.941 0.016 1.784", "N 0.873 -0.333 -0.779", "H -0.604 0.218 2.187", "O -1.381 -0.005 -2.394", "O -0.640 2.526 -1.978", "O 0.282 1.723 0.562", "O -1.741 -0.272 0.067", "H 0.843 -2.505 0.875", "H -0.780 -2.193 0.888", "H 2.550 0.813 1.606", "H -0.293 2.331 -1.079", "H 1.527 0.397 -1.076", "H 0.100 -0.336 -1.487", "H -1.721 -0.170 -0.978", "H -1.894 -0.540 -3.015", "H 2.497 -0.837 1.764", "H 0.088 -2.110 2.281", "H 1.380 -1.217 -0.876", "H -0.202 2.264 1.200", "H -0.978 1.636 -2.273", "H -2.312 0.435 0.399"], "intermediate 2": ["N 0.766 -0.710 -1.489", "Si 0.838 -0.122 0.439", "N -0.447 1.134 0.153", "N 1.004 0.401 2.393", "H 1.892 -1.197 0.685", "O -1.879 0.946 -2.123", "O -2.580 -1.501 -0.851", "O 2.078 1.064 0.010", "O -0.456 -1.278 0.862", "H 1.561 -1.311 -1.718", "H -0.083 -1.236 -1.713", "H -1.217 1.065 0.819", "H -1.314 1.068 -1.275", "H 1.748 -0.123 2.863", "H 0.141 0.222 2.914", "H -2.464 -0.682 -1.380", "H -2.563 1.629 -2.070", "H -0.084 2.085 0.224", "H 0.803 0.088 -2.129", "H 1.226 1.394 2.505", "H 2.959 0.667 0.010", "H -1.835 -1.454 -0.200", "H -0.091 -2.148 1.072"], "saddle 3": ["N -0.869 -1.473 1.542", "Si 0.324 -0.504 0.304", "N -0.792 0.871 0.376", "N 1.308 0.430 -1.116", "H -1.214 -1.300 -1.355", "O -0.527 -0.180 -3.389", "O 0.417 2.297 2.447", "O 1.496 -0.223 1.476", "O 0.902 -1.986 -0.278", "H -1.216 -0.901 2.320", "H -0.374 -2.269 1.955", "H -0.847 1.453 -0.459", "H -1.754 0.662 0.644", "H 2.233 0.010 -1.235", "H 1.454 1.426 -0.923", "H -0.879 -0.668 -2.558", "H -1.183 0.514 -3.559", "H -0.103 1.917 1.682", "H -1.687 -1.853 1.055", "H 0.822 0.360 -2.026", "H 1.375 0.617 1.956", "H 0.857 3.082 2.087", "H 0.258 -2.284 -0.946"], "intermediate 3": ["N -0.620 0.005 -1.340", "Si -0.608 0.695 0.508", "N -1.970 1.668 0.134", "N -0.635 1.410 2.345", "H 1.406 -1.856 -1.859", "O 2.711 0.166 -1.400", "O 0.050 -3.047 -0.201", "O 0.942 1.277 0.368", "O -0.772 -0.823 1.162", "H -1.503 -0.463 -1.565", "H -0.506 0.756 -2.029", "H -2.428 2.289 0.794", "H 3.514 -0.095 -0.923", "H 0.123 1.000 2.897", "H -1.506 1.199 2.842", "H 0.659 -2.613 -0.893", "H 2.234 -0.711 -1.603", "H -2.414 1.700 -0.779", "H 0.134 -0.689 -1.542", "H -0.508 2.426 2.380", "H 1.560 0.894 -0.303", "H 0.646 -3.563 0.363", "H -0.509 -1.623 0.642"], "saddle 4": ["N -1.188 -1.076 -0.073", "Si -0.659 0.828 0.304", "N -2.335 1.224 0.398", "N -0.220 2.740 0.586", "H 1.025 -1.694 1.905", "O 0.247 0.394 1.585", "O 2.386 -2.295 -0.110", "O 0.102 0.951 -1.180", "O 1.092 -1.354 -2.325", "H 1.855 -2.042 0.701", "H -1.723 -1.192 -0.939", "H -3.078 0.532 0.418", "H 1.751 -1.150 -3.005", "H 0.795 2.869 0.568", "H -0.542 3.086 1.495", "H 3.247 -1.868 0.020", "H 0.648 -0.727 1.738", "H -2.679 2.139 0.676", "H -1.762 -1.457 0.686", "H -0.609 3.364 -0.129", "H 0.410 0.126 -1.622", "H -0.372 -1.689 -0.140", "H 1.611 -1.709 -1.558"], "the products' complex": ["N -0.540 1.513 -1.668", "Si 0.368 0.513 -0.199", "N 1.840 1.331 -0.593", "N 1.314 -0.299 1.396", "H -0.737 0.094 3.749", "O -1.288 -1.382 -3.003", "O -1.075 -2.671 0.893", "O -0.061 -0.928 -0.759", "O -0.710 1.311 0.830", "H -0.163 1.276 -2.590", "H -1.535 1.275 -1.692", "H -0.663 0.815 3.982", "H 2.738 1.066 -0.198", "H 2.085 -0.897 1.084", "H 0.683 -0.908 1.925", "H -0.804 -1.207 -2.127", "H -1.271 -2.344 -3.111", "H 1.967 1.831 -1.469", "H -0.483 2.531 -1.571", "H 1.710 0.374 2.060", "H -0.696 -1.982 0.251", "H -1.991 -2.396 1.040", "H -0.686 1.082 1.769"], "saddle 5": ["N -1.561 -0.230 0.701", "Si 0.396 -0.113 0.880", "N 0.535 -0.936 2.408", "N 2.322 0.279 0.572", "H 0.253 0.972 -0.798", "O -0.210 -0.445 -2.532", "O -2.724 0.206 -2.096", "O 0.550 -1.470 -0.138", "O 0.226 1.471 1.532", "H -1.938 0.042 -0.221", "H -2.031 0.349 1.402", "H 0.832 -0.398 3.219", "H -2.841 1.142 -2.317", "H 2.709 0.876 1.308", "H 2.875 -0.583 0.548", "H 0.083 0.445 -1.547", "H 0.332 -0.171 -3.287", "H 0.982 -1.850 2.416", "H -1.860 -1.196 0.861", "H 2.487 0.760 -0.317", "H 0.348 -1.296 -1.086", "H -1.790 -0.015 -2.391", "H 0.027 2.161 0.885"], "intermediate 4": ["N 0.239 -0.550 2.145", "Si -0.017 -0.975 0.182", "N 1.598 -1.576 0.124", "N -0.300 -1.619 -1.714", "H -1.104 -1.906 0.591", "O 1.303 2.420 0.526", "O -2.248 1.741 1.330", "O -1.167 1.534 -2.477", "O -0.428 0.547 -0.169", "H 0.473 -1.364 2.721", "H 0.965 0.156 2.307", "H 2.269 -1.454 0.876", "H 2.050 -1.892 -0.730", "H -0.182 -2.631 -1.820", "H -1.253 -1.398 -2.014", "H 0.667 1.693 0.245", "H 2.075 2.308 -0.046", "H -1.550 1.287 0.764", "H -0.629 -0.158 2.522", "H 0.326 -1.170 -2.391", "H -0.435 1.381 -3.091", "H -1.791 2.497 1.724", "H -0.861 1.129 -1.604"]}, "run_times": ["search by a learned potential (OrbMol-v2) plus a model of solvation, 4 runs (11 to 23 atoms): 99 to 1,266 s each on 16 vCPUs (AMD EPYC).", "convergence of saddles, with the descents to their ends, by B3LYP-D4 in C-PCM water, in PySCF, 12 runs (23 atoms): 164 to 728 s each on 8 vCPUs (AMD EPYC, Intel Xeon).", "relaxation of the lowest candidates by B3LYP-D4 in C-PCM water, in PySCF, 7 runs (23 atoms): 27 to 268 s each on 8 vCPUs (AMD EPYC).", "vibrations by B3LYP-D4 in C-PCM water, in PySCF, 11 runs (23 atoms): 310 to 525 s each on 16 vCPUs (AMD EPYC, Intel Xeon).", "def2-TZVPD single points in PySCF, in four functionals in SMD water, and in ωB97M-V also in C-PCM and a vacuum, 19 runs (2 to 23 atoms): 5 to 448 s each on 4 vCPUs (AMD EPYC, Intel Xeon).", "relaxation of the lowest candidates by B3LYP-D4 in C-PCM water, in PySCF, 5 runs (2 to 12 atoms): 12 to 146 s each on 4 vCPUs (AMD EPYC).", "vibrations by B3LYP-D4 in C-PCM water, in PySCF, 5 runs (2 to 12 atoms): 4 to 235 s each on 4 vCPUs (AMD EPYC, Intel Xeon).", "search by a learned potential (OrbMol-v2) plus a model of solvation, 2 runs (2 to 3 atoms): 10 to 13 s each on 4 vCPUs (AMD EPYC)."]}